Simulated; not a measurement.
{"formula": "Zr3N4", "space_group": "I-43d", "property": "the band gap in the modified Becke–Johnson potential, a semilocal stand-in for a hybrid", "method": {"name": "the mBJ potential, starting from the crystal as relaxed in r²SCAN", "program": "VASP 6.6.1", "run_in": "mBJ", "in_general": "Tran and Blaha's potential (2009) is made for gaps. It is self-consistent on the ground state's structure and magnetic order, without spin–orbit coupling. In our tests against measured gaps, it erred by 0.2 eV without bias for 29 common s–p semiconductors, where r²SCAN was 0.55 too low. mBJ averaged 0.7 too low for wide-gap insulators, 0.4 for empty d shells and 1.3 for copper(I). Open d shells can be far off. VASP gives the potential and its levels, and our own scripts find the band edges.", "caveats": ["The authors of mBJ fitted its two parameters to the measured band gaps of 23 solids, and this crystal may have been among them."]}, "values": {"band_gap_in_mBJ_in_eV": 1.22, "excess_of_the_least_direct_gap_over_the_band_gap_in_mBJ_in_eV": 0}, "structure": {"cell": {"a": 6.776}, "sites": [["Zr", "12a", 0.375, 0, 0.25], ["N", "16c", 0.0647, 0.0647, 0.0647]], "relaxed_in": "r²SCAN", "starting_structure": "a measured one from the Crystallography Open Database"}, "notes_on_the_results": {"notes": ["Band gap in mBJ, by VASP, on the structure that r²SCAN gave: 1.22 eV, direct, at Γ.", "The potential's strength c, which follows from the cell's mean of |∇ρ|/ρ, is 1.29. Becke and Johnson's own potential has c = 1.", "Band gap in r²SCAN itself, by our DFT code in the ground state: 1.01 eV, direct, at Γ."]}, "run_times": {"this_calculation": ["VASP, mBJ ground state and band-edge search (14 atoms, 4×4×4 k-mesh): 62 s on 16 vCPUs (Intel Xeon)."]}}